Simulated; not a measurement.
{"material": "amorphous SiO₂/largely crystalline HfO₂ with an oxide layer of 50% Dy and 50% Mg", "family": "dipole layers between amorphous silica and largely crystalline hafnia", "design": {"dopant": "Mg", "codopant": "Dy", "share": 50}, "added_cations_1e14_per_cm2": {"Dy": 3.63, "Mg": 3.63}, "method": "Learned potentials made this structure. NEP89 quenched the two films, and PET-MAD relaxed them, and then, with every mass set to 25 u, melted the middle of the stack at 5000 K, held it at 3200 K for 4.5 ps, cooled it to 1400 K in 9 ps and then to 100 K, and relaxed it. r²SCAN in our DFT code at 500 eV (PAW, Γ point, dipole correction) then relaxed it for up to 12 steps, towards 0.12 eV/Å. Atoms tagged 0 stayed where the potentials put them, and those tagged 2 moved as one body. The undoped stacks' and crystalline oxides' values were calculated beforehand in our DFT code, with the same PAW files. A threshold shift is the vacuum step of a blank, which is the same stack with a layer of HfO₂, less this stack's. The learned potential is poor for open 4f shells, so it melted Y in place of Dy, and only the DFT relaxation tells the two apart. There Dy is trivalent, with its 4f electrons held in the core, so their levels are left out of the gap.", "check_against_measurements": "This method missed its check: for six elements, differences between mean shifts were 0.32 V off, where 0.25 was allowed and predicting no change gives 0.44. That supports a large change's direction, and not its size. The other quantities are unchecked. Measured with Dy alone, in other stacks: about −0.25 V from a 1 nm cap, of which an unknown share reached the interface (Van Elshocht et al., Journal of Vacuum Science and Technology B 27, 209, 2009).", "limits": "There is no silicon channel, gate metal or fixed charge, and the layer was put at the interface by hand. The potentials have no explicit long-range electrostatics. PET-MAD's energies favour large dipoles more than r²SCAN's do, so it probably exaggerates differences between layers. The slab's free faces can set its gap. The melt's height is fixed by an assumed volume for each oxide, which the added thickness mostly repeats.", "note": "This is one small glass. Its step scatters from glass to glass by 0.6 to 1.2 V, depending on the layer, so only the mean of many is a prediction. A state's shares are as our DFT code divides it among the atoms, and another division would give other shares.", "caution": "Some of these results are doubtful; see the notes after them.", "zero_of_the_shifts": "The blank only adds HfO₂ to HfO₂, which should shift nothing, yet its vacuum step lies 0.26 ± 0.05 V from that of the stack with no layer, for an unknown cause. So the zero of these shifts is unsure by about that much, and those from the blank were mostly more negative than the measured ones.", "threshold_shift_of_all_cells_V": {"mean": -0.388, "standard_error": 0.078, "cells": 128, "mean_from_the_stack_with_no_layer": -0.124}, "r2SCAN": {"vacuum_step_hafnia_less_silica_eV": -0.379, "slab_gap_eV": 3.664, "highest_filled_state_shares": {"O": 0.94, "Si": 0.0, "Hf": 0.06, "Mg": 0.0, "Dy": 0.0}, "lowest_empty_state_shares": {"O": 0.59, "Si": 0.39, "Hf": 0.0, "Mg": 0.01, "Dy": 0.02}, "threshold_shift_V": -0.572, "largest_force_left_eV_per_angstrom": 0.107, "dopants": {"Dy": {"effective_coordination_number": 4.78, "oxygen_bond_angstrom": 2.243, "share_of_its_oxygens_on_Si": 0.7, "share_of_its_oxygens_on_Hf": 0.4}, "Mg": {"effective_coordination_number": 4.31, "oxygen_bond_angstrom": 2.017, "share_of_its_oxygens_on_Si": 0.56, "share_of_its_oxygens_on_Hf": 0.67}}, "Si_O_Si_bridges": 36, "oxygens_on_one_Si": 23, "O_O_bonds": 0}, "structure_from_the_learned_potentials": {"cell_angstrom": [10.5, 10.5, 29.0], "elements": "O O O O Si O O Si O O O Si O O Si O O Si O O O O O O O O O O Si O Si O Si O O Si O Si O O O O Si O Si O O Si O O Si Si Si O O Si O O O O O Si Si O Si Si O Si Si Si O O O O O O O O O O Hf Hf Hf Hf Hf O Hf O O Hf Hf O O O O O O O O Hf O O O Hf Hf O Hf O O Hf Hf O Hf O O Hf O O O O O O Hf O O Hf Hf Hf O O Hf Hf Hf O Hf O O O O O O O O O O O O Mg O O Mg Mg O Dy O O O Dy Dy O Dy Mg", "tags": "010000101011000010001100101101100111011101101010101010001111111000110110212121212221211122121222221122121221111222212111122112112111222211111221111111111111111111", "positions_angstrom": [[1.927, 1.31, 7.846], [6.559, 9.256, 11.898], [3.949, 4.829, 6.075], [0.362, 1.265, 5.725], [1.901, 1.433, 6.213], [4.692, 8.739, 5.591], [8.528, 7.422, 10.414], [2.369, 4.428, 6.205], [1.978, 2.796, 19.454], [0.579, 6.617, 7.649], [9.881, 5.615, 12.047], [2.897, 9.105, 14.619], [9.398, 4.539, 7.426], [5.057, 4.369, 8.276], [8.849, 8.543, 6.271], [2.846, 0.21, 5.699], [8.298, 10.274, 17.882], [0.757, 1.27, 8.963], [10.086, 7.746, 5.549], [2.122, 8.178, 6.07], [3.041, 0.756, 17.378], [1.096, 3.677, 12.072], [7.41, 8.107, 5.638], [7.438, 3.297, 8.651], [5.417, 2.994, 10.387], [5.612, 6.641, 6.884], [4.879, 7.966, 9.746], [9.866, 7.292, 15.441], [5.364, 5.053, 6.845], [6.193, 0.903, 14.393], [2.718, 6.383, 13.153], [6.166, 9.104, 7.709], [8.04, 3.655, 7.174], [3.932, 2.209, 14.936], [0.329, 4.989, 9.765], [8.865, 8.715, 9.432], [9.86, 1.13, 8.158], [2.96, 3.808, 18.726], [5.642, 10.191, 17.057], [1.007, 1.687, 10.394], [2.357, 2.89, 5.652], [7.773, 9.895, 9.658], [9.563, 9.453, 18.569], [6.804, 4.389, 6.364], [4.649, 1.135, 14.026], [1.598, 4.3, 7.66], [1.399, 10.118, 12.13], [5.981, 8.136, 6.401], [6.908, 1.222, 11.55], [1.528, 5.65, 5.45], [5.869, 2.506, 11.844], [9.491, 1.085, 6.571], [6.174, 4.067, 9.428], [8.904, 10.156, 6.119], [3.611, 9.394, 7.897], [0.962, 7.053, 6.132], [1.485, 7.241, 17.424], [9.48, 0.205, 12.731], [10.193, 9.448, 10.156], [7.7, 6.806, 12.916], [6.558, 5.362, 10.262], [6.594, 10.335, 10.689], [9.003, 6.975, 11.955], [8.875, 8.168, 7.845], [4.966, 9.235, 8.788], [0.256, 5.11, 8.164], [9.939, 8.201, 12.462], [0.757, 5.071, 11.332], [3.306, 9.262, 6.297], [10.399, 9.665, 11.854], [5.272, 0.027, 9.76], [8.444, 2.309, 6.351], [2.547, 6.534, 23.488], [2.517, 0.121, 19.862], [2.543, 1.284, 23.491], [0.581, 2.018, 17.162], [6.045, 8.974, 23.546], [6.945, 2.2, 17.889], [4.292, 1.324, 21.536], [2.544, 7.946, 13.548], [9.545, 5.162, 22.016], [4.295, 2.577, 23.12], [0.796, 7.826, 23.118], [5.884, 4.376, 17.827], [7.794, 7.827, 23.118], [5.835, 4.179, 15.934], [9.459, 3.489, 17.245], [9.56, 10.445, 19.917], [7.794, 1.326, 21.536], [0.795, 2.576, 23.119], [0.842, 1.254, 19.191], [2.546, 8.974, 23.55], [9.562, 7.89, 18.963], [0.796, 4.048, 21.73], [0.791, 1.325, 21.534], [2.545, 3.725, 23.548], [9.544, 6.531, 23.488], [7.792, 6.576, 21.533], [1.979, 6.098, 11.692], [0.752, 6.525, 19.239], [6.043, 6.533, 23.488], [9.545, 3.722, 23.541], [4.203, 8.755, 18.574], [2.547, 10.412, 22.021], [4.303, 0.214, 18.889], [6.045, 1.284, 23.491], [6.045, 5.163, 22.017], [4.736, 6.202, 17.698], [9.586, 5.514, 19.996], [7.852, 6.383, 19.363], [7.164, 0.73, 16.271], [7.794, 9.299, 21.73], [6.045, 10.413, 22.021], [9.546, 8.971, 23.542], [6.046, 3.724, 23.545], [7.833, 1.234, 19.397], [4.293, 6.574, 21.531], [3.742, 10.296, 13.855], [2.695, 5.224, 19.573], [9.488, 2.404, 19.096], [6.087, 0.245, 19.879], [4.295, 4.047, 21.731], [4.294, 7.825, 23.118], [0.444, 9.959, 17.903], [1.888, 5.507, 14.292], [7.795, 2.577, 23.119], [0.669, 6.068, 16.011], [5.507, 8.07, 16.92], [4.295, 9.297, 21.732], [6.45, 7.222, 15.384], [2.376, 2.195, 16.199], [4.025, 6.936, 19.499], [9.546, 10.412, 22.019], [0.799, 9.299, 21.732], [2.545, 5.162, 22.018], [7.794, 4.049, 21.729], [4.483, 3.246, 18.778], [6.052, 5.495, 19.856], [8.774, 1.937, 15.913], [6.907, 7.768, 18.33], [0.216, 5.072, 17.791], [9.545, 1.28, 23.491], [0.794, 6.573, 21.534], [2.288, 7.677, 19.845], [1.218, 2.05, 14.371], [8.19, 9.863, 15.051], [1.595, 9.785, 15.316], [7.559, 0.006, 13.205], [4.496, 1.744, 12.463], [2.656, 3.925, 17.116], [8.194, 7.849, 14.79], [0.583, 3.902, 13.936], [4.341, 6.119, 12.973], [6.076, 5.284, 14.221], [3.697, 8.481, 15.872], [6.404, 3.583, 12.858], [10.082, 4.348, 15.482], [5.846, 7.052, 11.332], [2.086, 1.601, 12.321], [7.891, 4.841, 17.937], [10.221, 0.427, 15.081], [2.153, 9.088, 17.252]]}, "structure_after_r2SCAN": {"cell_angstrom": [10.5, 10.5, 29.0], "elements": "O O O O Si O O Si O O O Si O O Si O O Si O O O O O O O O O O Si O Si O Si O O Si O Si O O O O Si O Si O O Si O O Si Si Si O O Si O O O O O Si Si O Si Si O Si Si Si O O O O O O O O O O Hf Hf Hf Hf Hf O Hf O O Hf Hf O O O O O O O O Hf O O O Hf Hf O Hf O O Hf Hf O Hf O O Hf O O O O O O Hf O O Hf Hf Hf O O Hf Hf Hf O Hf O O O O O O O O O O O O Mg O O Mg Mg O Dy O O O Dy Dy O Dy Mg", "tags": "010000101011000010001100101101100111011101101010101010001111111000110110212121212221211122121222221122121221111222212111122112112111222211111221111111111111111111", "positions_angstrom": [[1.927, 1.31, 7.846], [6.543, 9.171, 11.831], [3.949, 4.829, 6.075], [0.362, 1.265, 5.725], [1.901, 1.433, 6.213], [4.692, 8.739, 5.591], [8.555, 7.304, 10.339], [2.369, 4.428, 6.205], [1.783, 2.36, 19.236], [0.579, 6.617, 7.649], [9.793, 5.443, 12.009], [2.889, 8.814, 14.486], [9.398, 4.539, 7.426], [5.057, 4.369, 8.276], [8.849, 8.543, 6.271], [2.846, 0.21, 5.699], [8.171, 9.838, 17.646], [0.757, 1.27, 8.963], [10.086, 7.746, 5.549], [2.122, 8.178, 6.07], [2.991, 0.384, 17.235], [0.962, 3.485, 12.02], [7.41, 8.107, 5.638], [7.438, 3.297, 8.651], [5.419, 2.889, 10.312], [5.612, 6.641, 6.884], [4.894, 7.968, 9.751], [9.761, 7.1, 15.364], [5.364, 5.053, 6.845], [6.124, 0.728, 14.257], [2.601, 6.126, 13.106], [6.166, 9.104, 7.709], [8.04, 3.655, 7.174], [3.552, 1.673, 14.449], [0.269, 4.89, 9.738], [8.902, 8.632, 9.43], [9.86, 1.13, 8.158], [2.811, 3.339, 18.522], [5.532, 9.779, 16.869], [1.028, 1.539, 10.417], [2.357, 2.89, 5.652], [7.823, 9.815, 9.635], [9.426, 8.986, 18.307], [6.804, 4.389, 6.364], [4.61, 0.712, 13.744], [1.598, 4.3, 7.66], [1.462, 9.961, 12.089], [5.981, 8.136, 6.401], [7.003, 1.132, 11.466], [1.528, 5.65, 5.45], [5.854, 2.307, 11.736], [9.491, 1.085, 6.571], [6.158, 4.033, 9.433], [8.904, 10.156, 6.119], [3.611, 9.394, 7.897], [0.962, 7.053, 6.132], [1.383, 6.853, 17.272], [9.51, -0.011, 12.694], [10.239, 9.322, 10.128], [7.661, 6.742, 12.806], [6.489, 5.31, 10.318], [6.633, 10.251, 10.632], [8.987, 6.853, 11.88], [8.875, 8.168, 7.845], [4.966, 9.235, 8.788], [0.256, 5.11, 8.164], [10.017, 8.005, 12.372], [0.67, 4.893, 11.307], [3.306, 9.262, 6.297], [10.465, 9.494, 11.816], [5.322, 0.026, 9.716], [8.444, 2.309, 6.351], [2.407, 5.99, 23.261], [2.34, -0.362, 19.641], [2.403, 0.741, 23.264], [0.456, 1.557, 16.942], [5.905, 8.43, 23.32], [6.728, 1.766, 17.783], [4.152, 0.78, 21.31], [2.353, 7.681, 13.466], [9.406, 4.619, 21.789], [4.155, 2.034, 22.894], [0.656, 7.282, 22.891], [5.732, 3.865, 17.683], [7.654, 7.283, 22.891], [5.574, 3.677, 15.784], [9.346, 3.136, 17.091], [9.44, 9.933, 19.682], [7.654, 0.783, 21.309], [0.655, 2.032, 22.892], [0.689, 0.795, 18.99], [2.406, 8.431, 23.323], [9.422, 7.421, 18.707], [0.657, 3.504, 21.503], [0.651, 0.782, 21.308], [2.405, 3.182, 23.321], [9.404, 5.987, 23.262], [7.652, 6.033, 21.307], [1.93, 5.866, 11.621], [0.628, 6.078, 19.059], [5.903, 5.989, 23.261], [9.405, 3.178, 23.315], [4.032, 8.357, 18.403], [2.407, 9.869, 21.794], [4.172, -0.174, 18.771], [5.905, 0.74, 23.264], [5.905, 4.619, 21.79], [4.612, 5.773, 17.511], [9.448, 5.022, 19.764], [7.714, 5.909, 19.167], [7.003, 0.394, 16.112], [7.655, 8.756, 21.504], [5.905, 9.869, 21.794], [9.406, 8.427, 23.315], [5.906, 3.181, 23.318], [7.701, 0.746, 19.202], [4.153, 6.03, 21.304], [3.981, 9.728, 13.662], [2.578, 4.761, 19.356], [9.343, 1.933, 18.894], [5.985, -0.286, 19.679], [4.155, 3.504, 21.504], [4.155, 7.281, 22.891], [0.287, 9.52, 17.606], [1.738, 5.227, 14.196], [7.655, 2.034, 22.892], [0.5, 5.765, 15.844], [5.387, 7.678, 16.807], [4.155, 8.754, 21.505], [6.388, 6.862, 15.297], [2.244, 1.721, 15.996], [3.895, 6.502, 19.303], [9.407, 9.869, 21.792], [0.659, 8.755, 21.505], [2.405, 4.619, 21.791], [7.654, 3.505, 21.502], [4.32, 2.748, 18.642], [5.944, 4.947, 19.632], [8.614, 1.626, 15.802], [6.701, 7.357, 18.291], [0.173, 4.643, 17.594], [9.405, 0.737, 23.264], [0.654, 6.03, 21.307], [2.164, 7.214, 19.7], [0.93, 1.809, 14.282], [8.073, 9.583, 14.9], [1.706, 9.719, 15.148], [7.594, -0.141, 13.109], [4.535, 1.379, 12.217], [2.573, 3.439, 16.903], [8.075, 7.593, 14.67], [0.251, 3.594, 13.812], [4.228, 5.888, 12.979], [5.908, 4.958, 14.206], [3.575, 8.072, 15.747], [6.315, 3.369, 12.798], [9.78, 4.126, 15.329], [5.742, 6.992, 11.394], [2.031, 1.475, 12.382], [7.742, 4.399, 17.697], [10.126, 0.097, 15.108], [2.118, 8.685, 17.143]]}, "notes_on_the_results": {"known_limit": "Where our DFT code holds a lanthanide's 4f shell in the core, it uses pslibrary's PAW files with an added f projector. That projector was set by agreement with VASP, so a repeat in VASP isn't wholly independent. "}, "run_times": ["melt and quench of 2 cells with the learned potential PET-MAD, 64 runs (162 atoms): 2,444 to 7,464 s each on 4 vCPUs (AMD EPYC, Intel Xeon).", "r²SCAN relaxation in our DFT code, 128 runs (162 atoms): 111 to 1,557 s each on 16 vCPUs (AMD EPYC, Intel Xeon).", "HSE06 single point in our DFT code, 4 runs (162 atoms): 434 to 1,188 s each on 16 vCPUs (AMD EPYC, Intel Xeon)."]}